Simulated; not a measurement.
{"formula": "SrTiO3", "space_group": "Pm-3m", "property": "relaxed structure and ground state", "method": {"name": "r²SCAN", "program": "ABINIT 10.8.3", "in_general": "The crystal is relaxed with density functional theory in ABINIT, a plane-wave PAW code, using r²SCAN, a meta-GGA functional, with spin. DFT starts from a learned potential's guess (PET-MAD or PET-OMat) where that lies near the starting structure, and from the starting structure too where the guess goes far. A few collinear magnetic orders are tried wherever a moment survives, and the relaxation keeps the starting symmetry unless such an order lowers it. All this is at 0 K, for perfectly ordered crystals, without zero-point energy, spin–orbit coupling, a Hubbard U or long-range dispersion forces. ABINIT's PAW files are the JTH set, which was made with PBE.", "caveats": ["With this program's PAW files, the formation energies of some oxides, nitrides and fluorides lay 0.04 to 0.07 eV per atom from another program's in tests."]}, "values": {"volume_Å3_per_atom": 11.96, "density_g_per_cm3": 5.1, "formation_energy_eV_per_atom": -3.446, "band_gap_eV": 2.25, "least_direct_gap_eV": 2.62, "magnetic_order": "none"}, "structure": {"cell": {"a": 3.91}, "sites": [["Sr", "1a", 0, 0, 0], ["Ti", "1b", 0.5, 0.5, 0.5], ["O", "3c", 0, 0.5, 0.5]], "relaxed_in": "r²SCAN", "starting_structure": "a measured one from the Crystallography Open Database", "before_relaxation": {"space_group": "Pm-3m", "cell": {"a": 3.905}, "sites": [["Sr", "1a", 0, 0, 0], ["Ti", "1b", 0.5, 0.5, 0.5], ["O", "3c", 0, 0.5, 0.5]]}}, "measured": ["Measured at an unlisted temperature: a = 3.905 Å (Longo et al., Physical Chemistry Chemical Physics, 2010; COD 7212245). The relaxed volume is 0.4% larger."], "notes_on_the_results": {"notes": ["Relaxed SrTiO₃: space group Pm-3m, 5 atoms in the primitive cell, 11.96 Å³ per atom, 5.10 g/cm³", "Neighbours: Sr has 12 O at 2.76 Å [SrO₁₂ cuboctahedron]. Ti has 6 O at 1.96 Å [TiO₆ octahedron]. O has 2 Ti at 1.96 Å (180° apart) and 4 Sr at 2.76 Å. The shortest Sr–Ti distance is 3.39 Å, Sr–Sr 3.91 Å and Ti–Ti 3.91 Å.", "Formation energy: −3.446 eV per atom, from fcc Sr (space group Fm-3m, ferromagnetic in r²SCAN, unlike the real metal; the moments lower it by about 8 meV per atom), ω-Ti (space group P6/mmm, lower in r²SCAN than its usual form) and O₂ molecules.", "Magnetism: no moments survive from a start with parallel spins.", "Band gap (r²SCAN): 2.25 eV, indirect, from R to Γ. The least direct gap is 2.62 eV, at Γ."]}, "run_times": {"this_calculation": ["ABINIT, r²SCAN single point, 2 runs (5 atoms): 55 s (5×5×5 k-mesh, spin-polarised, light settings) and 97 s (500 k-points) on 16 vCPUs (AMD EPYC).", "The learned potential PET-OMat, finite-difference Hessian to precondition DFT's relaxation (5 atoms): 10 s on 4 vCPUs (Intel Xeon).", "ABINIT, r²SCAN relaxation (5 atoms, 5×5×5 k-mesh, 2 steps): 51 s on 16 vCPUs (AMD EPYC).", "ABINIT, r²SCAN single point with band energies (5 atoms, 128 k-points, bands at 49 k-points): 86 s on 16 vCPUs (AMD EPYC).", "Together these used 78 vCPU-minutes."]}}